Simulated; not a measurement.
{"formula": "Mg2BiBr", "space_group": "Cmcm", "property": "refractive index and optical absorption", "method": {"name": "r²SCAN+rVV10 by independent particles, moved to HSE06's gap, without excitons, local fields, phonons or spin–orbit coupling", "program": "dft", "known_error": "In our tests on 54 crystals with direct gaps over 1.2 eV, it missed the refractive index measured below the gap by 3% on average, while Abbe numbers were about a quarter too high, and absorption near the edge was often only half the measured."}, "notes": ["Local fields would lower the index and the absorption most for light polarised perpendicular to its layers. In our tests on four layered semiconductors, that index less the one within the layers was 0.2 to 0.6 too high, so a large birefringence may be half the real one, and a small one many times too small or of the wrong sign. If p, d or f levels of Bi form a band edge, spin–orbit coupling mixes them, which can shrink the spread between polarisations.", "The onsets share the error of HSE06's gap. In our tests on 56 compounds of Tl, Pb or Bi, HSE06 without spin–orbit coupling missed the measured gap by 0.5 eV on average, and was usually too wide.", "The remaining notes are on the crystal's structure and ground state.", "Without spin–orbit coupling, the gap in r²SCAN+rVV10 of a compound of Pb, Bi or Po can be far wider than the real one, as it is in PbTe and Bi₂Te₃.", "With spin–orbit coupling a gap in r²SCAN+rVV10 is usually too narrow, so it needn't be nearer the real one than the gap without."], "caution": "Some of these results are doubtful; see the notes after them.", "structure": {"cell": {"a": 4.575, "b": 16.101, "c": 6.869}, "sites": [["Mg", "8f", 0, 0.1682, 0.0075], ["Bi", "4c", 0, 0.3207, 0.25], ["Br", "4c", 0, 0.0496, 0.25]], "relaxed_in": "r²SCAN+rVV10", "starting_structure": "a calculated one from the Alexandria database"}, "values": {"refractive_index_at_long_wavelengths": 2.6, "electronic_permittivity": 6.77, "refractive_index_at_589_nm": 3.04, "refractive_index_at_589_nm_by_polarisation": {"along a": 3.52, "along b": 2.56, "along c": 2.98}, "birefringence_at_long_wavelengths": 0.502, "birefringence_at_589_nm": 0.964, "abbe_number": null, "onset_of_direct_absorption_at_1_per_μm_eV": 1.8, "onset_above_band_gap_eV": 0.07, "onset_of_direct_absorption_at_10_per_μm_eV": 2.54, "direct_absorption_at_589_nm_per_μm": 2.5, "efficiency_of_an_ideal_solar_cell_0.5_μm_thick_by_direct_absorption_percent": 25.0}, "ground_state": {"method": "r²SCAN+rVV10", "program": "dft", "energy_above_hull_meV_per_atom": 69, "magnetic_order": "none"}, "notes_on_the_results": {"notes": ["Every transition is moved up by 0.11 eV, which makes the least direct gap 1.72 eV, as in HSE06. That is also its band gap.", "The transition across r²SCAN+rVV10's least direct gap, at Γ, is allowed: its Kane energy 2|p|²/m is 5.82 eV, as a mean over polarisations (17 along a, 0.00 along b and 0.00 along c).", "Some polarisation reaches 1 per μm at 1.74 eV, and at 2.46 eV all of them do, a spread of 0.73 eV. By axis, it is first reached at 1.74 eV along a, 2.46 eV along b and 2.42 eV along c.", "Up to 9 eV, the mean ε₂, smoothed by 0.1 eV, has peaks of 13 at 3.5 eV and 8.6 at 5.4 eV.", "Light of 589 nm lies above the direct gap, so the index there is the real part of a complex one, which we haven't tested and which can change fast with the wavelength. The mean index rises by 0.3900 from 656 to 486 nm, for an Abbe number of 5.2, which doesn't count, since the crystal absorbs at or near those wavelengths.", "Sunlight (AM1.5G) offers 21.8 mA/cm² above the band gap of 1.72 eV, of which a film 500 nm thick on a mirror, with no reflection at its front, absorbs 19.1. With only the radiative loss of a perfect absorber with that gap, a film's efficiency would be 25.0%.", "Spin–orbit coupling, which is left out, narrows the least direct gap by 0.31 eV, and may move the onsets by as much. The absorption at 589 nm could then be much stronger. A solar cell's efficiency could be far from this one.", "The remaining notes are on the crystal's structure and ground state.", "The crystal's relaxation began in space group P-1 with 8 atoms in the primitive cell, and ended within 0.03 Å of the higher symmetry of space group Cmcm."]}, "run_times": {"this_property": ["HSE06 single point with band energies (8 atoms, 40 k-points, bands at 3 k-points): 17 s on 16 vCPUs (Intel Xeon).", "r²SCAN+rVV10 single point with independent-particle optics (8 atoms, 72 k-points, 36-point k-mesh for the optics, 87 bands, k·p interpolation between the k-points): 59 s on 4 vCPUs (Intel Xeon).", "r²SCAN+rVV10 single point with independent-particle optics (8 atoms, 72 k-points, 1 k-point for the optics, 16 empty bands): 22 s on 4 vCPUs (Intel Xeon).", "Together these used 9.9 vCPU-minutes."]}}